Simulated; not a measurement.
{"formula": "Na2LiPt2O6", "space_group": "C2/m", "property": "Bader charges", "method": {"name": "r²SCAN, with Bader's analysis of the density", "program": "our DFT code", "known_error": "In our tests on over 100 crystals, our DFT code's and VASP's mean charges of an element differed by 0.01 e in the median, and by about 0.3 e at most, in perchlorates, where our DFT code's match a calculation with all the electrons."}, "notes": ["A Bader charge is not an oxidation state: in a salt it's usually smaller, and in an alloy it also counts how the atoms share the space.", "Our own script averages the atoms' charges, and gives any maximum of the density on a bond between two like atoms of a non-metal or metalloid to those atoms.", "Electrons between the atoms, as in an electride, count as an atom's unless the density has a maximum there.", "The values leave out spin–orbit coupling.", "The remaining notes are on the crystal's structure and ground state.", "Without a U, r²SCAN can turn an insulating oxide or halide with moments into a metal.", "r²SCAN can give a metal moments that are too large, or that the real one lacks, and can choose the wrong order."], "caution": "The crystal's structure or ground state is in some doubt; see the notes after the results.", "structure": {"cell": {"a": 5.19, "b": 9.286, "c": 5.573, "beta": 106.67}, "sites": [["Na", "4g", 0, 0.1578, 0], ["Li", "2c", 0, 0, 0.5], ["Pt", "4h", 0, 0.3365, 0.5], ["O", "4i", 0.2862, 0, 0.3037], ["O", "8j", 0.2332, 0.1794, 0.697]], "relaxed_in": "r²SCAN", "starting_structure": "a calculated one from the Alexandria database"}, "values": {"mean_charges_e": {"Na": 0.88, "Li": 0.9, "Pt": 1.66, "O": -1.0}, "mean_basin_volumes_Å3": {"Na": 8.1, "Li": 3.0, "Pt": 12.5, "O": 14.0}}, "ground_state": {"method": "r²SCAN", "program": "our DFT code", "energy_above_hull_meV_per_atom": 26, "magnetic_order": "ferromagnetic", "kind_of_order_is_decided_in_this_method": false}, "notes_on_the_results": {"notes": ["The remaining notes are on the crystal's structure and ground state.", "The magnetic order is undecided, since the lowest states are too close to rank with confidence.", "The ground state's Fermi level lies about 0.5 eV below a gap of about 2.0 eV, with 1 hole between them for every 11 atoms.", "The moments vanish in a run with spin–orbit coupling, so the magnetic order that is given may exist only without it."]}, "run_times": {"this_property": ["Our DFT code, r²SCAN single point with Bader charges (11 atoms, 800 k-points, spin-polarised): 23 s on 16 vCPUs (AMD EPYC)."]}}